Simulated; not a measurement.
{"formula": "CaV2B6", "space_group": "Immm", "property": "Bader charges", "method": {"name": "r²SCAN, with Bader's analysis of the density", "program": "our DFT code", "known_error": "In our tests on over 100 crystals, our DFT code's and VASP's mean charges of an element differed by 0.01 e in the median, and by about 0.3 e at most, in perchlorates, where our DFT code's match a calculation with all the electrons."}, "notes": ["A Bader charge is not an oxidation state: in a salt it's usually smaller, and in an alloy it also counts how the atoms share the space.", "Our own script averages the atoms' charges, and gives any maximum of the density on a bond between two like atoms of a non-metal or metalloid to those atoms.", "Electrons between the atoms, as in an electride, count as an atom's unless the density has a maximum there."], "structure": {"cell": {"a": 3.088, "b": 6.795, "c": 8.278}, "sites": [["Ca", "2a", 0, 0, 0], ["V", "4j", 0.5, 0, 0.3428], ["B", "4h", 0, 0.1342, 0.5], ["B", "8l", 0, 0.2331, 0.3008]], "relaxed_in": "r²SCAN", "starting_structure": "a calculated one from the Alexandria database"}, "values": {"mean_charges_e": {"Ca": 1.35, "V": 1.25, "B": -0.64}, "mean_basin_volumes_Å3": {"Ca": 12.2, "V": 8.6, "B": 9.6}}, "ground_state": {"method": "r²SCAN", "program": "our DFT code", "energy_above_hull_meV_per_atom": 52, "magnetic_order": "none"}, "run_times": {"this_property": ["Our DFT code, r²SCAN single point with Bader charges (9 atoms, 1,152 k-points): 27 s on 4 vCPUs (AMD EPYC)."]}}